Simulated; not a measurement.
{"formula": "Rb4ZnBi2", "space_group": "R-3m", "property": "spin–orbit splittings at the band edges", "method": {"name": "r²SCAN with spin–orbit coupling", "program": "dft", "known_error": "In our tests on 11 semiconductors with no atom heavier than tellurium, r²SCAN's split-off energies were typically 5% under the measured ones (in Carrier and Wei, arXiv:cond-mat/0403409), while its gaps are usually too narrow, and its spin splittings have had only one test against measurement (Sakano et al., arXiv:1205.3005)."}, "notes": ["The bands, and so the gap, were made self-consistent with spin–orbit coupling, with no atom moved.", "The crystal has an inversion, which with time reversal keeps every level twofold, so no band's spins are split.", "Coordinates of k are in the reciprocal axes of the conventional cell.", "The remaining notes are on the crystal's structure and ground state.", "The ground state's two gaps alone don't show whether spin–orbit coupling has inverted the bands.", "Without spin–orbit coupling, the gap in r²SCAN+rVV10 of a compound of Pb, Bi or Po can be far wider than the real one, as it is in PbTe and Bi₂Te₃.", "With spin–orbit coupling a gap in r²SCAN+rVV10 is usually too narrow, unless the bands are inverted, so it needn't be nearer the real one than the gap without."], "caution": "Some of these results are doubtful; see the notes after them.", "structure": {"cell": {"a": 6.265, "c": 29.909}, "sites": [["Rb", "6c", 0, 0, 0.2085], ["Rb", "6c", 0, 0, 0.3745], ["Zn", "3a", 0, 0, 0], ["Bi", "6c", 0, 0, 0.0851]], "relaxed_in": "r²SCAN+rVV10", "starting_structure": "a calculated one from the Open Quantum Materials Database"}, "values": {"r²SCAN_gap_without_the_coupling_eV": 0.81, "r²SCAN_gap_with_the_coupling_eV": 0.44, "valence_top_at": "Γ", "conduction_bottom_at": "Γ", "valence_spin_splitting_meV": 0, "valence_spin_splitting_coefficient_α_eV_Å": 0, "conduction_spin_splitting_meV": 0, "conduction_spin_splitting_coefficient_α_eV_Å": 0}, "ground_state": {"method": "r²SCAN+rVV10", "program": "dft", "energy_above_hull_meV_per_atom": 10, "magnetic_order": "none"}, "notes_on_the_results": {"notes": ["In so narrow a gap the coupling may have inverted the bands, which this calculation doesn't check.", "Without the coupling, the valence edge at the zone-boundary point k = (0.5, 0, 0.5) has three levels within 563 meV. With it, the second pair of levels there lies 364 meV lower than the first, and the third 940 meV lower. The closest fit to one threefold level has a split-off energy of 655 meV. That doesn't count as a value, since levels so far apart may be unrelated, and fit by chance.", "Without the coupling, the conduction edge isn't a threefold level that lies clear of the other bands, so it gets no split-off energy.", "The remaining notes are on the crystal's structure and ground state.", "The crystal lies 10 meV per atom above another structure of this formula, one built by analogy with a form of K₄ZnBi₂, in space group C222_1."]}, "run_times": {"this_property": ["r²SCAN single point, 2 runs (7 atoms): 5 s (32 k-points) and 16 s (108 k-points) on 4 vCPUs (Intel Xeon).", "r²SCAN single point with band energies, 2 runs (7 atoms, 108 k-points): 13 s (bands at 9 k-points) and 20 s (bands at 49 k-points) on 4 vCPUs (Intel Xeon).", "r²SCAN+SOC single point with band energies (7 atoms, 49 k-points, with a search for the band edges over many further k-points): 6 s on 16 vCPUs (AMD EPYC).", "Together these used 5.2 vCPU-minutes."]}}